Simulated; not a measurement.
{"formula": "La3Cu3Ga8", "space_group": "Immm", "property": "Bader charges", "method": {"name": "r²SCAN, with Bader's analysis of the density", "program": "our DFT code", "known_error": "In our tests on over 100 crystals, our DFT code's and VASP's mean charges of an element differed by 0.01 e in the median, and by about 0.3 e at most, in perchlorates, where our DFT code's match a calculation with all the electrons."}, "notes": ["Sites are numbered by element in the order of the structure's list, and are given only where an element's atoms differ by 0.05 e or more.", "A Bader charge is not an oxidation state: in a salt it's usually smaller, and in an alloy it also counts how the atoms share the space.", "Our own script averages the atoms' charges, and gives any maximum of the density on a bond between two like atoms of a non-metal or metalloid to those atoms.", "Electrons between the atoms, as in an electride, count as an atom's unless the density has a maximum there."], "structure": {"cell": {"a": 4.41, "b": 9.393, "c": 12.884}, "sites": [["La", "2a", 0, 0, 0], ["La", "4i", 0, 0, 0.3019], ["Cu", "2d", 0.5, 0, 0.5], ["Cu", "4h", 0, 0.1922, 0.5], ["Ga", "8l", 0, 0.2873, 0.1318], ["Ga", "8l", 0, 0.3605, 0.345]], "relaxed_in": "r²SCAN", "starting_structure": "a calculated one from the Alexandria database"}, "values": {"mean_charges_e": {"La": 1.37, "Cu": -0.28, "Ga": -0.41}, "charges_of_unlike_sites_e": {"La1": 1.33, "La2": 1.39, "Ga1": -0.36, "Ga2": -0.46}, "mean_basin_volumes_Å3": {"La": 21.7, "Cu": 16.1, "Ga": 19.2}}, "ground_state": {"method": "r²SCAN", "program": "our DFT code", "energy_above_hull_meV_per_atom": 100, "magnetic_order": "none"}, "run_times": {"this_property": ["Our DFT code, r²SCAN single point with Bader charges (14 atoms, 400 k-points): 32 s on 16 vCPUs (Intel Xeon)."]}}